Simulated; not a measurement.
{"formula": "TiTa2O6", "space_group": "C2/m", "property": "magnetic ground state among collinear orders", "method": {"name": "r²SCAN+U (U = 1.4 eV on Ti)", "program": "dft", "known_error": "On oxides and halides with a U in our tests, it told rightly whether a magnet has a net moment or is an antiferromagnet in 158 of 184, missed measured ordered moments by 0.3 μB on average, and gave an order to 10 of 11 that really have none. Its competing phases and elements may have used one too. Put on one zero, their energies agreed within 0.13 meV per atom in nine of ten, but about one magnetic run in fifty ended in another state."}, "notes": ["The moments are spins alone, and a site's is that within a sphere whose radius is about 0.4 of its atom's shortest bond.", "The values with spin–orbit coupling rest on a further run, with no atom moved and the spins started along c. All the others leave it out.", "A U can give moments to a compound with one d electron that really has none, as it does the metal SrVO₃, and VO₂, whose ions really pair."], "caution": "Some of these results are doubtful; see the notes after them.", "structure": {"cell": {"a": 9.036, "b": 6.807, "c": 7.383, "beta": 114.06}, "sites": [["Ti", "4i", 0.3387, 0, 0.3366], ["Ta", "2a", 0, 0, 0], ["Ta", "2c", 0, 0, 0.5], ["Ta", "4i", 0.323, 0, 0.8147], ["O", "4g", 0, 0.2999, 0], ["O", "4i", 0.0903, 0, 0.2946], ["O", "4i", 0.2253, 0, 0.0228], ["O", "4i", 0.4305, 0, 0.64], ["O", "8j", 0.1702, 0.2099, 0.6703]], "relaxed_in": "r²SCAN+U (U = 1.4 eV on Ti)", "starting_structure": "a calculated one from the Materials Project"}, "values": {"magnetic_order": "antiferromagnetic", "kind_of_order_is_decided_in_this_method": true, "net_moment_μB_per_formula_unit": 0.0, "site_moments_μB": {"Ti": [0.66, -0.66]}, "with_spin_orbit": {"sizes_of_spin_moments_μB": {"Ti": 0.65}}, "without_it_on_the_same_k_points": {"sizes_of_spin_moments_μB": {"Ti": 0.66}}, "list_of_orders": [{"order": "the ground state's order (spins opposed in all of the Ti–Ti pairs at 2.75 Å, all at 4.80 Å and all at 5.77 Å)", "energy_meV_per_magnetic_atom": -128}, {"order": "spins opposed in all of the Ti–Ti pairs at 2.75 Å, none at 4.80 Å and none at 5.77 Å", "energy_meV_per_magnetic_atom": -128}, {"order": "parallel spins", "energy_meV_per_magnetic_atom": 0}, {"order": "spins opposed in none of the Ti–Ti pairs at 2.75 Å, none at 4.80 Å and all at 5.77 Å", "energy_meV_per_magnetic_atom": 1.5}]}, "ground_state": {"method": "r²SCAN+U", "program": "dft", "energy_above_hull_meV_per_atom": 35}, "notes_on_the_results": {"notes": ["By their coarse meshes of k-points, the list's energies can be several meV off.", "Spins are opposed in all of the Ti–Ti pairs at 2.93 Å. The spins form alternating (001) layers, 2.2 to 4.5 Å apart.", "This is the lowest state found from 15 collinear starts. The list's distances and energies, per Ti, are from rougher runs with fewer k-points, on the structure relaxed from parallel spins. With the two compared states relaxed and with the full k-points, this state lies 206 meV per Ti below parallel spins. The list leaves out further states, from +14.5 up.", "The electrons with a U may settle in several states, and this is the lowest that a search found in this cell."]}}